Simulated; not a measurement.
{"formula": "LaFeP", "space_group": "P4/nmm", "property": "plasma frequency and Fermi velocity", "method": {"name": "r²SCAN+rVV10", "program": "The DFT code and BoltzTraP2 26.3.1", "known_error": "In our tests on 28 metals, its plasma frequencies missed the measured ones by 13% in the median and were mostly too high, most of all in the magnets Fe and FeSn, at 1.7 and 2.6 times the measured."}, "notes": ["BoltzTraP2 interpolated the bands from 165 irreducible k-points. The sums over the Fermi surface are at 300 K, without spin–orbit coupling. The plasma frequency is Drude's, unscreened. All electrons are taken to have one mean free path λ, which isn't calculated. Correlations that make electrons heavier are left out.", "These are the figures of the magnetic order that is given, and can change much with that order.", "The remaining notes are on the crystal's structure and ground state.", "In square sheets of Fe in tetrahedra, r²SCAN gives moments that are too large, and often a gap. Real crystals with such sheets are mostly metals, with smaller moments or, as in FeSe and LiFeAs, no magnetic order."], "caution": "Some of these results are doubtful; see the notes after them.", "structure": {"origin_choice": 2, "cell": {"a": 3.827, "c": 8.367}, "sites": [["La", "2c", 0.25, 0.25, 0.2908], ["Fe", "2a", 0.75, 0.25, 0], ["P", "2c", 0.25, 0.25, 0.8648]], "relaxed_in": "r²SCAN+rVV10", "starting_structure": "a calculated one from the Alexandria database"}, "values": {"plasma_frequency_eV": 1.38, "rms_fermi_velocity_1e5_m_per_s": 2.45, "resistivity_times_mean_free_path_1e-16_ohm_m2": 72.0, "lowest_plasma_frequency_eV": 1.26, "highest_plasma_frequency_eV": 1.6, "resistivity_times_mean_free_path_along_best_axis_1e-16_ohm_m2": 67.7, "resistivity_times_mean_free_path_along_worst_axis_1e-16_ohm_m2": 82.2}, "ground_state": {"method": "r²SCAN+rVV10", "program": "dft", "energy_above_hull_meV_per_atom": 318, "magnetic_order": "antiferromagnetic"}, "notes_on_the_results": {"notes": ["The plasma frequency is 1.26 eV in the ab plane and 1.60 along c, with a root mean square of 1.38. On their own k-mesh, these sums have 0.25 states per eV and atom at the Fermi level.", "The resistivity times λ is 67.7 × 10⁻¹⁶ Ω m² in the ab plane and 82.2 along c, with a harmonic mean of 72.0.", "In this method it has few carriers, whose number rests on a slight overlap of the bands, so these figures are only rough.", "The remaining notes are on the crystal's structure and ground state.", "DFT often gives a metal weak moments that the real one lacks, so this one's may not be real."]}, "run_times": {"this_property": ["r²SCAN+rVV10 single point with band energies, 3 runs (6 atoms, 648 k-points, spin-polarised): from 16 s (bands at 165 k-points) to 26 s (bands at 320 k-points) on 16 vCPUs (AMD EPYC), summing to 59 s.", "BoltzTraP2, band interpolation and Boltzmann transport, 2 runs (6 atoms, 10 bands): 3 s (72 irreducible k-points) and 3 s (165 irreducible k-points) on 4 vCPUs (Intel Xeon).", "Together these used 16 vCPU-minutes."]}}